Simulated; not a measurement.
{"formula": "BaHg4", "space_group": "I4/mmm", "property": "orbital make-up of the electronic states", "method": {"name": "r²SCAN, with Löwdin's projections of the states", "program": "our DFT code", "known_error": "In our tests on 61 crystals, our DFT code and VASP agreed within 0.05 eV on a centre and 1 point on a share nine times in ten, but another choice of orbitals often changes a share by 10 to 60% of itself, and typically moves a centre by 0.1 eV, or by 0.3 for an early metal's d and 0.7 for a metal's p."}, "notes": ["Our DFT code projects the states on free atoms' orbitals, made orthogonal by Löwdin's method, and our own script averages over energy, so counts and shares are approximate.", "A shell's centre is the mean energy of the middle 80% of its filled states, over all its element's atoms, and its marks are the means around their 10% and 90% points. Its count includes its share of the bonds, so a formally empty shell has one too.", "Energies are from the Fermi level, and states are counted down to −17 eV. A shell may have gaps between its marks, so its centre is a mean and needn't be a level. Weight in a distant band can pull a mark far out, and the centre too.", "Densities of states are of both spins, and are converged to about 5%, except beside narrow peaks and in dips. Those at the Fermi level are averaged over about 0.1 eV, so beside a steep edge they take in its tail.", "The empty d shell of Ba is projected on for the shares, and not for the counts.", "The d shell of Ba is wide enough to take in part of the neighbours' states, so its weight at the Fermi level can be too high.", "These states are calculated without spin–orbit coupling, which would split Ba 5p and Hg 5d."], "caution": "Some of these results are doubtful; see the notes after them.", "values": {"filled_shells": {"Ba 5p": {"electrons_per_atom": 6.0, "centre_eV": -14.31, "lower_mark_eV": -14.4, "upper_mark_eV": -14.3}, "Hg 5d": {"electrons_per_atom": 10.0, "centre_eV": -7.42, "lower_mark_eV": -8.2, "upper_mark_eV": -6.7}}, "states_at_the_fermi_level_per_eV_per_atom": 0.41, "mean_states_per_eV_per_atom_in_ranges_from_the_fermi_level": {"−1.5 to 0 eV": 0.36, "−0.3 to 0 eV": 0.54, "0 to 0.3 eV": 0.41, "0 to 1.5 eV": 0.41}, "shares_at_the_fermi_level_percent": {"Ba 5d": 43, "Hg 5d": 2, "the rest": 55}, "states_at_the_fermi_level_per_eV_per_atom_of_its_element": {"Ba 5d": 0.88, "Hg 5d": 0.008}}, "structure": {"cell": {"a": 7.18, "c": 5.575}, "sites": [["Ba", "2a", 0, 0, 0], ["Hg", "8j", 0.2002, 0.5, 0]], "relaxed_in": "r²SCAN", "starting_structure": "a calculated one from the Alexandria database"}, "ground_state": {"method": "r²SCAN", "program": "our DFT code", "energy_above_hull_meV_per_atom": 0, "magnetic_order": "none"}, "notes_on_the_results": {"notes": ["Within 1.5 eV of the Fermi level the density of states, per eV and atom and averaged over about 0.1 eV, is highest (0.65) at the upper end of that range. Within 1.5 eV of the Fermi level it is lowest (0.16) at the lower end of that range.", "The rest of the states lies in shells that aren't named, such as most elements' outer s, or in no orbital, as between the atoms. At the Fermi level it is so large that the named shells are a poor description. Most metals' empty p shells aren't projected on, so their neighbours' counts and shares take in part of that weight.", "The remaining notes are on the crystal's structure and ground state.", "The crystal's relaxation began in space group I4/m with 5 atoms in the primitive cell, and ended within 0.03 Å of the higher symmetry of space group I4/mmm."]}, "run_times": {"this_property": ["Our DFT code, r²SCAN single point with density of states, 2 runs (5 atoms, 8×8×8 k-mesh, 15×15×15 k-mesh for the density of states): 16 to 28 s each on 16 vCPUs (Intel Xeon).", "Of these, the runs added for the analysis of the shells (methods run: r²SCAN) used 4.3 vCPU-minutes.", "Of these, the runs added for the analysis of the Fermi level (methods run: r²SCAN) used 7.5 vCPU-minutes.", "A calculation may also rest on runs that weren't added for it."]}}